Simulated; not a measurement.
{"formula": "CuGeO3", "space_group": "Pmma", "property": "relaxed structure and ground state", "method": {"name": "PBE0", "program": "dft", "in_general": "The crystal is relaxed with density functional theory in a plane-wave PAW code, using PBE0, a hybrid functional with a quarter of exact exchange, with spin. DFT starts from a learned potential's guess (PET-MAD or PET-OMat) where that lies near the starting structure, and from the starting structure too where the guess goes far. A few collinear magnetic orders are tried wherever a moment survives, and the relaxation keeps the starting symmetry unless such an order lowers it. All this is at 0 K, for perfectly ordered crystals, without zero-point energy, spin–orbit coupling, a Hubbard U or long-range dispersion forces. Here r²SCAN relaxes each crystal first and searches its magnetic orders. PBE0 then relaxes it again on a coarser k-mesh, and its energy is corrected to the usual mesh by the change that r²SCAN shows between the two. In HSE06, where we tested it, that leaves an error of about 2 meV per atom in an insulator, and up to 20 in a metal. Where both functionals give a crystal no moments and a gap of over 0.15 eV, and r²SCAN shows that the coarser mesh displaces its structure, that is corrected in the same way."}, "structure": {"cell": {"a": 9, "b": 2.946, "c": 4.93}, "sites": [["Cu", "2a", 0, 0, 0], ["Ge", "2f", 0.25, 0.5, 0.3916], ["O", "2e", 0.25, 0, 0.5911], ["O", "4j", 0.0905, 0.5, 0.1923]], "relaxed_in": "PBE0", "starting_structure": "a measured one from the Crystallography Open Database", "before_relaxation": {"space_group": "Pmma", "cell": {"a": 8.47, "b": 2.941, "c": 4.81}, "sites": [["Cu", "2a", 0, 0, 0], ["Ge", "2f", 0.25, 0.5, 0.4257], ["O", "2e", 0.25, 0, 0.63], ["O", "4j", 0.0838, 0.5, 0.2187]]}}, "values": {"volume_Å3_per_atom": 13.07, "density_g_per_cm3": 4.68, "formation_energy_eV_per_atom": -1.339, "band_gap_eV": 4.92, "least_direct_gap_eV": 4.92, "magnetic_order": "antiferromagnetic", "net_spin_moment_μB_per_formula_unit": 0.0, "largest_atomic_spin_moment_μB": 0.76}, "measured": ["Measured at an unlisted temperature: a = 8.470 Å, b = 2.941 Å and c = 4.810 Å (Monatshefte für Chemie 98, 1352, 1967; COD 1539510). The relaxed volume is 9.1% larger. In the measured cell, the relaxed fractional coordinates put every atom within 0.19 Å of its measured place."], "notes_on_the_results": {"notes": ["Relaxed CuGeO₃: space group Pmma, 10 atoms in the primitive cell, 13.07 Å³ per atom, 4.68 g/cm³", "Neighbours: Cu has 4 O at 1.93 Å [CuO₄ square, angles 81 to 99°]. Ge has 4 O (2 at 1.74 and 2 at 1.77 Å) [GeO₄ tetrahedron]. O1 has 2 Ge at 1.77 Å (113° apart). O2 has 1 Ge at 1.74 Å and 2 Cu at 1.93 Å. The shortest Cu–Cu distance is 2.95 Å, Ge–Ge 2.95 Å and Cu–Ge 3.31 Å.", "The strongest bonds, judged by their lengths, form layers, and the shortest contact between those is Cu–O at 3.02 Å.", "Formation energy: −1.339 eV per atom, from fcc Cu (space group Fm-3m), Ge (space group Fd-3m) and O₂ molecules.", "Magnetism: antiferromagnetic, with no net moment. Spins are opposed in all of the Cu–Cu pairs at 2.95 Å. The spins form alternating (210) layers, 2.5 Å apart. The moments within atomic spheres, whose radii are about 0.4 of each atom's shortest bond and so grow with it, are Cu ±0.76 μB. r²SCAN searched the magnetic orders from 13 collinear starts, and its best with opposed spins was then relaxed in PBE0, as were parallel spins. In PBE0 it lies 10.1 meV per Cu below them. In r²SCAN itself, the best order with opposed spins lies 26 meV per Cu below parallel spins.", "r²SCAN had relaxed the crystal to 12.15 Å³ per atom.", "Band gap (PBE0): 4.92 eV, direct. That is in the zone of the magnetic cell, which is twice as large as the crystal's primitive cell and folds its bands. On this structure r²SCAN's gap is 1.82 eV, and its least direct gap is 2.02 eV."]}, "run_times": {"this_calculation": ["r²SCAN single point, 18 runs: from 5 s (10 atoms, 60 k-points, light settings) to 39 s (20 atoms, 24 k-points, spin-polarised) on 4 vCPUs, summing to 5.6 min.", "r²SCAN single point (20 atoms, 150 k-points, spin-polarised): 21 s on 16 vCPUs (AMD EPYC).", "r²SCAN relaxation, 4 runs (spin-polarised): from 17 s (10 atoms, 324 k-points, 2 steps) to 38 s (10 atoms, 150 k-points, 11 steps) on 16 vCPUs (AMD EPYC), summing to 1.9 min.", "PBE0 single point, 4 runs (spin-polarised): from 49 s to 2.1 min (both of those: 10 atoms, 48 k-points) on 16 vCPUs, summing to 6.2 min.", "PBEsol+U single point, 4 runs (spin-polarised): from 8 s (10 atoms, 30 k-points) to 21 s (20 atoms, 12 k-points) on 4 vCPUs (Intel Xeon), summing to 52 s.", "PBEsol+U search for the lowest filling of the orbitals, 2 runs (spin-polarised, light settings): 15 s (20 atoms, 12 k-points) and 23 s (10 atoms, 30 k-points) on 4 vCPUs (Intel Xeon).", "PBE0 relaxation, 2 runs (spin-polarised, 11 steps): 6.4 min (10 atoms, 48 k-points) and 14 min (20 atoms, 24 k-points) on 16 vCPUs (AMD EPYC).", "r²SCAN single point with band energies, 2 runs (20 atoms, 150 k-points, spin-polarised): 21 s (bands at 21 k-points) and 25 s (bands at 71 k-points) on 16 vCPUs (AMD EPYC).", "PBE0 single point with band energies (20 atoms, 32 k-points, bands at 2 k-points, spin-polarised): 2.0 min on 16 vCPUs (AMD EPYC).", "Together these used 9.0 vCPU-hours."]}}